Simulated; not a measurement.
{"formula": "Ca2Pd(PO4)2", "space_group": "C2/m", "property": "Seebeck coefficient against doping and temperature", "of": {"carriers": "holes"}, "method": {"name": "Boltzmann equation at a constant relaxation time, on HSE06's bands with spin–orbit coupling, as our own script fitted them to its levels and r²SCAN's", "program": "The DFT code and BoltzTraP2 26.3.1", "known_error": "In our only tests with gaps over 1 eV in r²SCAN, on three oxides and TiCoSb, whose gaps reach 2.2 eV, it fell short of all 14 measured coefficients, typically by a third."}, "notes": ["BoltzTraP2 interpolated the bands from 238 k-points that symmetry leaves distinct, and misses further points near the edges by about 1 meV.", "Each mass is that of one parabolic band with as many holes and the same conductivity or Seebeck coefficient.", "While one sign of carrier conducts, the coefficient depends on how the relaxation time changes with energy, and not on its length. The second set of values has scattering in proportion to the density of states, which in doped crystals missed measurements by more, nearly always falling short, and sometimes had the wrong sign.", "Doping only moves the Fermi level in the static crystal's bands, which is crude at 10²¹ per cm³. Phonon drag and polarons are left out, and whether the crystal can be so doped or so heated isn't calculated.", "The remaining notes are on the crystal's structure and ground state.", "In our tests on compounds of Rh, Ir, Pd, Pt or Au with oxygen or a halogen, the gap in r²SCAN was typically 30 to 50% narrower than HSE06's, which may itself be too wide."], "caution": "Some of these results are doubtful; see the notes after them.", "structure": {"cell": {"a": 11.203, "b": 5.095, "c": 6.298, "beta": 107.99}, "sites": [["Ca", "4i", 0.3349, 0, 0.2786], ["Pd", "2a", 0, 0, 0], ["P", "4i", 0.3465, 0, 0.7756], ["O", "4i", 0.2147, 0, 0.6108], ["O", "4i", 0.4478, 0, 0.6629], ["O", "8j", 0.1425, 0.258, 0.0656]], "relaxed_in": "r²SCAN", "starting_structure": "a calculated one, made by putting other elements into a structure from the Materials Project or the Crystallography Open Database and relaxing it with the learned potential PET-OMat"}, "values": {"net_doping_per_cm3": [1e+18, 1e+19, 1e+20, 1e+21], "seebeck_coefficient_microvolt_per_K": {"300 K": [772, 574, 375, 169], "600 K": [800, 601, 402, 198], "900 K": [817, 619, 420, 218]}, "seebeck_coefficient_with_scattering_by_density_of_states_microvolt_per_K": {"300 K": [801, 602, 403, 196], "600 K": [813, 614, 415, 209], "900 K": [820, 621, 422, 218]}, "seebeck_coefficient_by_axis_microvolt_per_K": {"best conducting": {"300 K": [773, 574, 375, 169], "600 K": [797, 599, 400, 196], "900 K": [814, 615, 417, 214]}, "second": {"300 K": [734, 536, 338, 146], "600 K": [882, 684, 488, 308], "900 K": [912, 714, 515, 312]}, "third": {"300 K": [804, 606, 408, 218], "600 K": [859, 660, 460, 252], "900 K": [863, 665, 467, 268]}}, "conductivity_over_relaxation_time_1e18_per_ohm_m_s": {"300 K": [0.0048, 0.048, 0.48, 4.7], "600 K": [0.0042, 0.042, 0.42, 4.1], "900 K": [0.0036, 0.036, 0.36, 3.5]}, "conductivity_over_relaxation_time_by_axis_1e18_per_ohm_m_s": {"best conducting": {"300 K": [0.014, 0.14, 1.4, 14], "600 K": [0.012, 0.12, 1.2, 12], "900 K": [0.01, 0.1, 1.0, 9.9]}, "second": {"300 K": [0.00023, 0.0023, 0.022, 0.18], "600 K": [0.00021, 0.0021, 0.021, 0.23], "900 K": [0.00028, 0.0028, 0.029, 0.31]}, "third": {"300 K": [0.00011, 0.0011, 0.011, 0.11], "600 K": [0.00016, 0.0016, 0.016, 0.16], "900 K": [0.00017, 0.0017, 0.017, 0.18]}}, "fermi_level_below_the_valence_band_top_eV": {"300 K": [-0.19, -0.13, -0.07, 0.0], "600 K": [-0.4, -0.28, -0.16, -0.03], "900 K": [-0.63, -0.45, -0.27, -0.08]}, "conductivity_mass_in_electron_masses": {"300 K": [5.9, 5.9, 5.9, 6.0], "600 K": [6.6, 6.6, 6.7, 6.9], "900 K": [7.8, 7.8, 7.8, 8.2]}, "seebeck_mass_in_electron_masses": {"300 K": [8.7, 8.7, 8.5, 7.3], "600 K": [5.4, 5.3, 5.3, 4.7], "900 K": [4.1, 4.1, 4.1, 3.7]}, "highest_power_factor_over_relaxation_time_1e10_W_per_m_K2_s": {"300 K": 14, "600 K": 16, "900 K": 16}, "doping_at_that_power_factor_per_cm3": {"300 K": 8e+20, "600 K": 1e+21, "900 K": 1e+21}, "seebeck_coefficient_at_that_power_factor_microvolt_per_K": {"300 K": 191, "600 K": 198, "900 K": 218}, "gap_of_these_bands_eV": 3.66}, "ground_state": {"method": "r²SCAN", "program": "dft", "energy_above_hull_meV_per_atom": 37, "magnetic_order": "none"}, "notes_on_the_results": {"notes": ["The holes are so heavy that they may hop rather than move in bands, which the calculation assumes.", "The bands are r²SCAN's, corrected by a fit to HSE06's own levels at 43 k-points. Near the edges the fit misses a point that is left out of it by about 2 meV, on average.", "The bands have a gap of 3.66 eV, against a gap of 1.98 eV in r²SCAN with spin–orbit coupling.", "Within 0.3 eV of their top, the valence bands have maxima at the zone-boundary point k = (0.5, 0.5, −0.5) (one valley) and at a point near k = (1, 0.43, −0.5) (2 valleys, 0.24 eV lower). Here k is in the reciprocal axes of the conventional cell. Valleys with a barrier of under 15 meV between them count as one.", "The values without an axis are for grains of all orientations side by side. In so low a symmetry the axes are the conductivity's principal ones, which are found anew at each doping and temperature. It can conduct under 5% as well along the second and along the third as it does at best, so the coefficient there is of little use.", "The highest power factor is sought among the dopings of 10¹⁷ to 10²¹ per cm³ that give the coefficient the carriers' own sign, and leave the Fermi level within 0.5 eV of the gap. At 600 and 900 K it is still rising at one of those limits."]}, "run_times": {"this_property": ["r²SCAN+SOC single point with band energies, 4 runs (13 atoms, 50 k-points): from 13 s (bands at 12 k-points) to 33 s (bands at 95 k-points) on 16 vCPUs, summing to 76 s.", "Gaussian-process model of a hybrid's correction to the bands, 3 runs: 1 s each on 4 vCPUs (Intel Xeon), summing to 3 s.", "HSE06+SOC single point with band energies, 2 runs (13 atoms, 30 k-points, light settings): 36 s (bands at 13 k-points) and 42 s (bands at 18 k-points) on 16 vCPUs (AMD EPYC).", "BoltzTraP2, band interpolation and Boltzmann transport (13 atoms, 5 bands, 238 irreducible k-points): 4 s on 4 vCPUs (Intel Xeon).", "BoltzTraP2, band interpolation and search for valleys (13 atoms, 5 bands, 238 irreducible k-points): 2 s on 4 vCPUs (Intel Xeon).", "Together these used 42 vCPU-minutes."]}}